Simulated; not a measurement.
{"formula": "PbCeAg2Cl8", "space_group": "P2/m", "property": "Bader charges", "method": {"name": "r²SCAN+rVV10, with Bader's analysis of the density", "program": "our DFT code", "known_error": "In our tests on over 100 crystals, our DFT code's and VASP's mean charges of an element differed by 0.01 e in the median, and by about 0.3 e at most, in perchlorates, where our DFT code's match a calculation with all the electrons."}, "notes": ["A Bader charge is not an oxidation state: in a salt it's usually smaller, and in an alloy it also counts how the atoms share the space.", "Our own script averages the atoms' charges, and gives any maximum of the density on a bond between two like atoms of a non-metal or metalloid to those atoms.", "The values leave out spin–orbit coupling.", "The remaining notes are on the crystal's structure and ground state.", "r²SCAN+rVV10 puts Cu's and Ag's filled d levels too high, so such a compound's gap is typically 1 to 2 eV too narrow, and can close."], "structure": {"cell": {"a": 6.16, "b": 8.361, "c": 6.378, "beta": 91.68}, "sites": [["Ag", "2i", 0, 0.2444, 0], ["Pb", "1g", 0.5, 0, 0.5], ["Ce", "1h", 0.5, 0.5, 0.5], ["Cl", "2m", 0.2352, 0, 0.1399], ["Cl", "2n", 0.2383, 0.5, 0.1644], ["Cl", "4o", 0.2563, 0.271, 0.6585]], "relaxed_in": "r²SCAN+rVV10", "starting_structure": "a calculated one from the Alexandria database"}, "values": {"mean_charges_e": {"Ag": 0.69, "Pb": 1.34, "Ce": 2.18, "Cl": -0.61}, "mean_basin_volumes_Å3": {"Ag": 19.4, "Pb": 24.1, "Ce": 18.0, "Cl": 30.6}}, "ground_state": {"method": "r²SCAN+rVV10", "program": "our DFT code", "energy_above_hull_meV_per_atom": 53, "magnetic_order": "none"}, "notes_on_the_results": {"notes": ["The remaining notes are on the crystal's structure and ground state.", "The crystal's relaxation began in space group P-1 with 12 atoms in the primitive cell, and ended within 0.03 Å of the higher symmetry of space group P2/m."]}, "run_times": {"this_property": ["Our DFT code, r²SCAN+rVV10 single point with Bader charges (12 atoms, 108 k-points): 15 s on 16 vCPUs (AMD EPYC)."]}}